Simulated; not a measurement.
{"formula": "CsNbS6", "space_group": "Cc", "property": "electric field gradients and quadrupole couplings", "method": {"name": "r²SCAN+rVV10", "program": "dft", "known_error": "In our tests on 74 crystals, 83 quadrupole couplings of various elements lay typically 10% from the measured ones, and within 25% four times in five, though small ones can be far off."}, "notes": ["The gradients are for atoms at rest. Vzz is the tensor's principal value of largest size. A coupling is the size of eQVzz/h, for the isotope's tabulated quadrupole moment Q (Stone, IAEA, INDC(NDS)-0833, 2021). A site's number counts its element's sites in the structure's order.", "The remaining notes are on the crystal's structure and ground state.", "The gap in r²SCAN+rVV10 is typically 20 to 30% too narrow, by our tests."], "caution": "Some of these results are doubtful; see the notes after them.", "values": {"sites": {"Cs": {"Vzz_1e21_V_per_m2": 7.7, "asymmetry": 0.45, "isotope": "133Cs", "quadrupole_coupling_size_MHz": 0.639, "highest_NQR_line_MHz": 0.134}, "Nb": {"Vzz_1e21_V_per_m2": 4.3, "asymmetry": 0.46, "Vzz_axis": "at 59° to its shortest bond (to S)", "isotope": "93Nb", "quadrupole_coupling_size_MHz": 33.3, "highest_NQR_line_MHz": 5.45}, "S1": {"Vzz_1e21_V_per_m2": 22.0, "asymmetry": 0.78, "isotope": "33S", "quadrupole_coupling_size_MHz": 37.0, "highest_NQR_line_MHz": 20.3}, "S2": {"Vzz_1e21_V_per_m2": 19.8, "asymmetry": 0.84, "isotope": "33S", "quadrupole_coupling_size_MHz": 33.1, "highest_NQR_line_MHz": 18.4}, "S3": {"Vzz_1e21_V_per_m2": 21.2, "asymmetry": 0.83, "isotope": "33S", "quadrupole_coupling_size_MHz": 35.6, "highest_NQR_line_MHz": 19.8}, "S4": {"Vzz_1e21_V_per_m2": 20.4, "asymmetry": 0.2, "isotope": "33S", "quadrupole_coupling_size_MHz": 34.3, "highest_NQR_line_MHz": 17.3}, "S5": {"Vzz_1e21_V_per_m2": 19.8, "asymmetry": 0.23, "isotope": "33S", "quadrupole_coupling_size_MHz": 33.2, "highest_NQR_line_MHz": 16.7}, "S6": {"Vzz_1e21_V_per_m2": 20.2, "asymmetry": 0.33, "isotope": "33S", "quadrupole_coupling_size_MHz": 33.9, "highest_NQR_line_MHz": 17.2}}}, "structure": {"cell": {"a": 8.473, "b": 14.114, "c": 7.187, "beta": 83.52}, "sites": [["Cs", "4a", 0, 0.1615, 0], ["Nb", "4a", 0.0163, 0.4832, 0.6787], ["S", "4a", 0.0874, 0.3158, 0.5713], ["S", "4a", 0.199, 0.3782, 0.1105], ["S", "4a", 0.2301, 0.0368, 0.3145], ["S", "4a", 0.2427, 0.4768, 0.8982], ["S", "4a", 0.3875, 0.1012, 0.4705], ["S", "4a", 0.4208, 0.1192, 0.9273]], "relaxed_in": "r²SCAN+rVV10", "starting_structure": "a guess, made by putting other elements into another crystal's structure, and relaxing or resizing it with learned potentials"}, "ground_state": {"method": "r²SCAN+rVV10", "program": "dft", "energy_above_hull_meV_per_atom": 4, "magnetic_order": "none"}, "notes_on_the_results": {"notes": ["By Löwdin's projections, Nb's d orbitals hold 3.92 electrons, and dxy + dx²−y² − (dxz + dyz)/2 − dz² is +0.06, with z along the axis of Vzz. These counts move charge from anions to cations, so they compare only between sites with like neighbours, and to about 0.03 electron. A positive imbalance makes Vzz more positive, but uneven p orbitals, which aren't counted, often outweigh it.", "Where the asymmetry is near 1, Vzz's sign and axis say little.", "The remaining notes are on the crystal's structure and ground state.", "The crystal's relaxation moved far from the starting structure."]}, "run_times": {"this_property": ["r²SCAN+rVV10 single point with electric field gradients (16 atoms, 96 k-points): 12 s on 16 vCPUs (AMD EPYC).", "r²SCAN+rVV10 single point (16 atoms, 96 k-points): 21 s on 16 vCPUs (Intel Xeon).", "Together these used 8.8 vCPU-minutes."]}}